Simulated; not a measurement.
{"formula": "CaRh2O4", "space_group": "Fd-3m", "property": "band gap", "method": {"name": "HSE06, without phonons or spin–orbit coupling, but for the values that name the coupling", "program": "dft", "known_error": "In our tests on 13 compounds of Ru, Rh or Os without moments, to which it gave under 2.3 eV, HSE06's gap was always wider than the measured one, by 0.35 eV on average."}, "notes": ["If this gap lies between the filled and the empty d levels of Rh, excitations within that shell can absorb light far below it."], "structure": {"origin_choice": 2, "cell": {"a": 8.869}, "sites": [["Ca", "8a", 0.125, 0.125, 0.125], ["Rh", "16d", 0.5, 0.5, 0.5], ["O", "32e", 0.2691, 0.2691, 0.2691]], "relaxed_in": "r²SCAN", "starting_structure": "a calculated one from the Open Quantum Materials Database"}, "values": {"band_gap_eV": 3.12, "gap_type": "indirect", "valence_top_at": "L", "conduction_bottom_at": "X", "least_direct_gap_eV": 3.31, "least_direct_gap_at": "X", "band_gap_with_spin_orbit_eV": 3.11}, "ground_state": {"method": "r²SCAN", "program": "dft", "energy_above_hull_meV_per_atom": 67, "band_gap_eV": 1.62, "magnetic_order": "none"}, "notes_on_the_results": {"notes": ["The gap with spin–orbit coupling is HSE06's, less the 0.01 eV that the coupling takes from the gap in r²SCAN on this structure.", "The remaining notes are on the crystal's structure and ground state.", "The crystal lies 67 meV per atom above another structure of this formula, a measured one (COD 4000544) in space group Pnma."]}, "run_times": {"this_property": ["HSE06 single point with band energies (14 atoms, 4×4×4 k-mesh, bands at 1 k-point): 12 s on 16 vCPUs (AMD EPYC).", "r²SCAN+SOC single point with band energies (14 atoms, 4×4×4 k-mesh, with a search for the band edges over many further k-points): 8 s on 16 vCPUs (AMD EPYC).", "Together these used 5.3 vCPU-minutes.", "Of these, the runs added for a study of the band edges with spin–orbit coupling (methods run: r²SCAN+SOC) used 2.1 vCPU-minutes.", "A calculation may also rest on runs that weren't added for it."]}}